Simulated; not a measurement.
{"formula": "Rb2LaNb2O7Cl", "space_group": "P4/mmm", "property": "electric field gradients and quadrupole couplings", "method": {"name": "r²SCAN", "program": "dft", "known_error": "In our tests on 74 crystals, 83 quadrupole couplings of various elements lay typically 10% from the measured ones, and within 25% four times in five, though small ones can be far off."}, "notes": ["The gradients are for atoms at rest. Vzz is the tensor's principal value of largest size. A coupling is the size of eQVzz/h, for the isotope's tabulated quadrupole moment Q (Stone, IAEA, INDC(NDS)-0833, 2021). A site's number counts its element's sites in the structure's order.", "The remaining notes are on the crystal's structure and ground state.", "The gap in r²SCAN is typically 20 to 30% too narrow, by our tests."], "values": {"sites": {"Rb": {"Vzz_1e21_V_per_m2": 0.87, "asymmetry": 0.0, "isotope": "87Rb", "quadrupole_coupling_size_MHz": 2.79, "highest_NQR_line_MHz": 1.4}, "La": {"Vzz_1e21_V_per_m2": 4.09, "asymmetry": 0.0, "isotope": "139La", "quadrupole_coupling_size_MHz": 20.4, "highest_NQR_line_MHz": 4.37}, "Nb": {"Vzz_1e21_V_per_m2": -4.3, "asymmetry": 0.0, "isotope": "93Nb", "quadrupole_coupling_size_MHz": 33.3, "highest_NQR_line_MHz": 5.55}, "O1": {"Vzz_1e21_V_per_m2": 0.0}, "O2": {"Vzz_1e21_V_per_m2": -4.5, "asymmetry": 0.0, "isotope": "17O", "quadrupole_coupling_size_MHz": 2.79, "highest_NQR_line_MHz": 0.836}, "O3": {"Vzz_1e21_V_per_m2": -2.71, "asymmetry": 0.53, "isotope": "17O", "quadrupole_coupling_size_MHz": 1.68, "highest_NQR_line_MHz": 0.48}, "Cl": {"Vzz_1e21_V_per_m2": -0.33, "asymmetry": 0.0, "Vzz_axis": "along c (towards a neighbouring O)", "isotope": "35Cl", "quadrupole_coupling_size_MHz": 0.645, "highest_NQR_line_MHz": 0.322}}}, "structure": {"cell": {"a": 3.886, "c": 15.077}, "sites": [["Rb", "2g", 0, 0, 0.3669], ["La", "1a", 0, 0, 0], ["Nb", "2h", 0.5, 0.5, 0.1518], ["O", "1c", 0.5, 0.5, 0], ["O", "2h", 0.5, 0.5, 0.2694], ["O", "4i", 0, 0.5, 0.1233], ["Cl", "1d", 0.5, 0.5, 0.5]], "relaxed_in": "r²SCAN", "starting_structure": "a measured one from the Crystallography Open Database"}, "ground_state": {"method": "r²SCAN", "program": "dft", "energy_above_hull_meV_per_atom": 19, "magnetic_order": "none"}, "notes_on_the_results": {"notes": ["By Löwdin's projections, Cl's p orbital along the axis of Vzz holds 1.94 electrons, and the two across it 1.94 each on average. These counts move charge from anions to cations, so they compare only between sites with like neighbours, and to about 0.03 electron. In our tests an imbalance of under 0.2 electron followed the gradient poorly.", "At O1, Vzz is under 0.005 in size, and is counted as zero."]}, "run_times": {"this_property": ["r²SCAN single point with electric field gradients (13 atoms, 196 k-points): 16 s on 4 vCPUs (AMD EPYC).", "r²SCAN single point (13 atoms, 196 k-points): 21 s on 4 vCPUs (AMD EPYC).", "Together these used 2.5 vCPU-minutes."]}}